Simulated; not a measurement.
{"formula": "V5GaB2", "space_group": "I4/mcm", "property": "optical response and colour of a metal", "method": {"name": "r²SCAN", "program": "dft", "known_error": "In our tests on 21 metals, its reflectance near 633 nm missed the measured one by 4 percentage points in the median, but by 19 to 28 in copper, TiN and AuAl₂, and in an earlier test by 38 in VN."}, "notes": ["The spectrum is that of independent particles, without local fields or spin–orbit coupling. The free electrons' damping isn't calculated, but taken as 0.1 eV. The transitions between bands are smeared by 0.1 eV, and their lifetimes, which would smooth peaks and dips, are left out.", "A reflectance is a flat surface's at normal incidence, and the colour is that of its mirror reflection in daylight. They and ε are means over polarisations. The film is free-standing and has that mean ε, and the sunlight is AM1.5G. The sphere is far smaller than the wavelength, and a value for a range is a mean over photon energy.", "The lowest plasmon is taken as the first energy at which ε₁ rises through zero with an ε₂ under 2, or under 5 if that zero is sharp. The strongest peak of energy loss can lie far higher. Over 8 eV ε₁ often grazes zero, so the plasmon can be many eV wide, and another zero could have counted. Its energy hasn't been tested against measurement."], "structure": {"cell": {"a": 5.797, "c": 10.882}, "sites": [["V", "4c", 0, 0, 0], ["V", "16l", 0.1702, 0.6702, 0.1328], ["Ga", "4a", 0, 0, 0.25], ["B", "8h", 0.384, 0.884, 0]], "relaxed_in": "r²SCAN", "starting_structure": "a calculated one from the Alexandria database"}, "values": {"unscreened_plasma_energy_of_free_electrons_eV": 2.48, "least_unscreened_plasma_energy_over_polarisations_eV": 2.2, "polarisation_of_plasmon_and_onset": "across c", "lowest_plasmon_eV": 21.17, "interband_onset_eV": null, "reflectance_percent": {"450 nm": 52, "550 nm": 51, "633 nm": 53, "650 nm": 53}, "permittivity_at_633_nm": {"ε1": 4.0, "ε2": 22}, "interband_ε2": {"0.5 eV": 76, "0.75 eV": 46, "1 eV": 35, "1.25 eV": 34, "1.5 eV": 30, "2 eV": 22, "3 eV": 19, "5 eV": 10}, "colour_CIELAB": {"L*": 77, "a*": 0, "b*": 0, "C*": 0}, "sunlight_absorbed_by_an_opaque_piece_percent": 43, "daylight_through_a_10_nm_film_percent": 20, "width_of_hyperbolic_range_eV": 0.0, "absorption_of_a_small_sphere_in_water_um2_per_um3": {"400 to 700 nm": 11, "700 to 1350 nm": 4.3}, "mean_interband_ε2_from_800_to_2500_nm": 41}, "ground_state": {"method": "r²SCAN", "program": "dft", "energy_above_hull_meV_per_atom": 46, "magnetic_order": "none"}, "notes_on_the_results": {"notes": ["The free electrons' plasma energy is 2.48 eV (2.6 across c and 2.2 along c). The plasmon is given for light polarised across c, where the crystal conducts best. That polarisation's ε₁ first rises through zero at 0.32 eV, but with an ε₂ of 100 that is too damped to count as a plasmon. The lowest zero that is sharp, or has little loss, is the plasmon at 21.17 eV.", "For light polarised across c, the ε₂ of the transitions between bands is already over 1 at 0.3 eV, the lowest energy that is looked at, so no onset is given. A clear window, in which it stays under 1 just above the plasmon, is looked for only where the plasmon lies under 5 eV.", "At 633 nm, depending on the polarisation, it reflects 54% across c and 51% along c, a contrast of 3 points.", "The absorption of a small sphere of it in water has no strong, clear peak between 0.5 and 5 eV, but rises to 53 μm² per μm³ by 5 eV. The sphere's plasmon needs ε₁ near −3.5 and a small ε₂.", "From 0.33 eV to 0.88 eV, ε₁ is negative for one polarisation and positive for another, and that is the widest of several such stretches. But to count as hyperbolic it has to be larger in size than ε₂ in both, and no such range is 0.05 eV wide. Within that stretch it comes nearest at 0.47 eV, where ε is 9.1 + 80i across c and −27 + 99i along c."]}, "run_times": {"this_property": ["r²SCAN single point with independent-particle optics (16 atoms, 392 k-points, 196-point k-mesh for the optics, 196 bands, k·p interpolation between the k-points): 80 s on 4 vCPUs (AMD EPYC)."]}}